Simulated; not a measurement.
{"formula": "Nd4Sb3", "space_group": "I-43d", "property": "Mössbauer parameters", "of": {"nucleus": "121Sb"}, "method": {"name": "r²SCAN+rVV10", "program": "our DFT code", "known_error": "In our tests its isomer shifts missed 16 measured ones by 0.5 mm/s on average, and its quadrupole couplings missed 83 measured ones of various elements, three of them Sb's, by 10% in the median."}, "notes": ["The parameters are for atoms at rest. Velocities are for the γ ray of 37.13 keV. The coupling is eQVzz, for the ground level's tabulated quadrupole moment Q of −543 mb (Stone, IAEA, INDC(NDS)-0833, 2021).", "The isomer shift is against InSb, from the density at the nucleus by a straight line that is fitted to the measured shifts of 16 sites. In our tests that line put InSb itself at +0.47 mm/s, and not at zero. How well it ranks similar crystals hasn't been tested. Any hyperfine field from the 4f moments of Nd is left out.", "Spin–orbit coupling is left out, which can move the gradients at and beside Sb. In our tests it moved some heavy elements' by next to nothing, and Bi's in Bi₂Se₃ by over half.", "The remaining notes are on the crystal's structure and ground state.", "Nd is calculated as trivalent, with its 4f electrons held in the core, so their moment and levels are left out. Its PAW file is pslibrary's, regenerated with an added f projector that was set by agreement with VASP.", "The ground state's values with spin–orbit coupling are our DFT code's without it, plus the changes that VASP finds in r²SCAN, since our DFT code can't add it with our PAW files that hold 4f electrons in the core."], "structure": {"cell": {"a": 9.46}, "sites": [["Nd", "16c", 0.0704, 0.0704, 0.0704], ["Sb", "12a", 0.375, 0, 0.25]], "relaxed_in": "r²SCAN+rVV10", "starting_structure": "a measured one from the Crystallography Open Database"}, "values": {"sites": {"Sb": {"isomer_shift_mm_per_s": 1.41, "quadrupole_coupling_mm_per_s": -3.52, "Vzz_1e21_V_per_m2": 8.03, "asymmetry": 0, "Vzz_axis": "along ⟨100⟩"}}}, "ground_state": {"method": "r²SCAN+rVV10", "program": "our DFT code", "energy_above_hull_meV_per_atom": 9, "magnetic_order_without_4f_moments": "none"}, "notes_on_the_results": {"notes": ["By Löwdin's projections, Sb's valence shell holds 1.51 s and 3.83 p electrons, of which the p orbital along the axis of Vzz holds 1.26 electrons, and the two across it 1.28 each on average. These counts move charge from anions to cations, so they compare only between sites with like neighbours, and to about 0.03 electron. In our tests an imbalance of under 0.2 electron followed the gradient poorly. In a few test crystals an s electron was worth about −19 mm/s of shift, and a p electron +1."]}, "run_times": {"this_property": ["Our DFT code, r²SCAN+rVV10 single point with electric field gradients (14 atoms, 8×8×8 k-mesh): 20 s on 16 vCPUs (AMD EPYC).", "Our DFT code, r²SCAN+rVV10 single point with electric field gradients (14 atoms, 6×6×6 k-mesh): 27 s on 4 vCPUs (AMD EPYC).", "Our DFT code, r²SCAN+rVV10 single point (14 atoms, 6×6×6 k-mesh): 36 s on 4 vCPUs (AMD EPYC).", "Together these used 9.5 vCPU-minutes."]}}